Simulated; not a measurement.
{"series": "Responses to fields and strains: Hf0.5Zr0.5O2 with 2 Al on cation sites and 2 X on anion sites, in a cell of 32 formula units, stress-free", "what_changes": "the element X", "about": "These values are gathered from the members' own records, and the series may have further members that aren't given here. A pair of members is compared in the methods that have both. The methods disagree on it if two put it in opposite orders, each by more than any stated margin, and it's otherwise too close to tell if one is within that margin. Signs are counted likewise. A percentage is null where the mean size is within the margin. Agreement between methods doesn't show that they're right.", "quantities": [{"quantity": "the polar phase's mean static permittivity", "methods_and_checks": ["DFT, for one domain at 0 K, from structures that the learned potential PET-MAD proposed. Each functional has its own relaxations. Against measurements, the static permittivity of stress-free cells in r²SCAN+rVV10 had errors of −31 to +145% (8 values) in HfO2 and its alloys and −11 to +27% (6 values) in ZrO2 and its alloys."], "members": [{"member": "F", "r²SCAN+rVV10": 22.6, "r²SCAN": 23.5, "PBEsol": 23.9, "LDA": 22.4, "HSE06": 22.8}, {"member": "Cl", "r²SCAN+rVV10": 23.8, "r²SCAN": 24.8, "PBEsol": 25.2, "LDA": 23.5, "HSE06": 24.2}, {"member": "H", "r²SCAN+rVV10": 23.2, "r²SCAN": 24.0, "PBEsol": 24.5, "LDA": 23.3, "HSE06": 23.1}], "agreement": {"margin": 0.2, "all methods": {"on_each_member's_sign": {"agree": 3, "disagree": 0}, "on_each_pair's_order": {"agree": 2, "disagree": 0, "too_close_to_tell": 1}}, "r²SCAN against r²SCAN+rVV10": {"on_each_member's_sign": {"agree": 3, "disagree": 0}, "on_each_pair's_order": {"agree": 3, "disagree": 0}, "mean_difference": 0.9, "mean_absolute_difference_as_percent_of_the_mean_size": 3.9, "mean_absolute_difference_in_changes_between_members_as_percent_of_their_mean_size": 16.7}, "PBEsol against r²SCAN+rVV10": {"on_each_member's_sign": {"agree": 3, "disagree": 0}, "on_each_pair's_order": {"agree": 3, "disagree": 0}, "mean_difference": 1.33, "mean_absolute_difference_as_percent_of_the_mean_size": 5.7, "mean_absolute_difference_in_changes_between_members_as_percent_of_their_mean_size": 8.3}, "LDA against r²SCAN+rVV10": {"on_each_member's_sign": {"agree": 3, "disagree": 0}, "on_each_pair's_order": {"agree": 2, "disagree": 0, "too_close_to_tell": 1}, "mean_difference": -0.133, "mean_absolute_difference_as_percent_of_the_mean_size": 0.9, "mean_absolute_difference_in_changes_between_members_as_percent_of_their_mean_size": 33.3}, "HSE06 against r²SCAN+rVV10": {"on_each_member's_sign": {"agree": 3, "disagree": 0}, "on_each_pair's_order": {"agree": 3, "disagree": 0}, "mean_difference": 0.167, "mean_absolute_difference_as_percent_of_the_mean_size": 1.0, "mean_absolute_difference_in_changes_between_members_as_percent_of_their_mean_size": 41.7}}}, {"quantity": "the polar phase's e33, in C/m²", "methods_and_checks": ["DFT, for one domain at 0 K, from structures that the learned potential PET-MAD proposed. Each functional has its own relaxations. Signs are for an axis along the polarisation, as counted from the fluorite structure. This quantity wasn't checked against measurements in HfO2 or ZrO2."], "members": [{"member": "F", "r²SCAN+rVV10": -1.52, "r²SCAN": -1.44, "PBEsol": -1.43, "LDA": -1.58, "HSE06": -1.44}, {"member": "Cl", "r²SCAN+rVV10": -1.9, "r²SCAN": -1.87, "PBEsol": -1.86, "LDA": -1.92, "HSE06": -1.97}, {"member": "H", "r²SCAN+rVV10": -1.54, "r²SCAN": -1.42, "PBEsol": -1.48, "LDA": -1.66, "HSE06": -1.4}], "agreement": {"margin": 0.015, "all methods": {"on_each_member's_sign": {"agree": 3, "disagree": 0}, "on_each_pair's_order": {"agree": 2, "disagree": 1}}, "r²SCAN against r²SCAN+rVV10": {"on_each_member's_sign": {"agree": 3, "disagree": 0}, "on_each_pair's_order": {"agree": 2, "disagree": 1}, "mean_difference": 0.0767, "mean_absolute_difference_as_percent_of_the_mean_size": 4.6, "mean_absolute_difference_in_changes_between_members_as_percent_of_their_mean_size": 23.7}, "PBEsol against r²SCAN+rVV10": {"on_each_member's_sign": {"agree": 3, "disagree": 0}, "on_each_pair's_order": {"agree": 3, "disagree": 0}, "mean_difference": 0.0633, "mean_absolute_difference_as_percent_of_the_mean_size": 3.8, "mean_absolute_difference_in_changes_between_members_as_percent_of_their_mean_size": 13.2}, "LDA against r²SCAN+rVV10": {"on_each_member's_sign": {"agree": 3, "disagree": 0}, "on_each_pair's_order": {"agree": 3, "disagree": 0}, "mean_difference": -0.0667, "mean_absolute_difference_as_percent_of_the_mean_size": 4.0, "mean_absolute_difference_in_changes_between_members_as_percent_of_their_mean_size": 26.3}, "HSE06 against r²SCAN+rVV10": {"on_each_member's_sign": {"agree": 3, "disagree": 0}, "on_each_pair's_order": {"agree": 2, "disagree": 1}, "mean_difference": 0.05, "mean_absolute_difference_as_percent_of_the_mean_size": 5.8, "mean_absolute_difference_in_changes_between_members_as_percent_of_their_mean_size": 55.3}}}, {"quantity": "the polar phase's d33 with its plane clamped, in pm/V", "methods_and_checks": ["DFT, for one domain at 0 K, from structures that the learned potential PET-MAD proposed. Each functional has its own relaxations. Signs are for an axis along the polarisation, as counted from the fluorite structure. This quantity wasn't checked against measurements in HfO2 or ZrO2."], "members": [{"member": "F", "r²SCAN+rVV10": -3.9, "r²SCAN": -3.7, "PBEsol": -3.85, "LDA": -4.07, "HSE06": -3.65}, {"member": "Cl", "note": "Its own record lists a doubt. The polar phase's softest strain has a modulus of 65 GPa in r²SCAN+rVV10, 53 GPa in r²SCAN, 61 GPa in PBEsol, 75 GPa in LDA and 45 GPa in HSE06, so the constants d that involve it are uncertain.", "r²SCAN+rVV10": -5.16, "r²SCAN": -5.13, "PBEsol": -5.27, "LDA": -5.18, "HSE06": -5.42}, {"member": "H", "r²SCAN+rVV10": -3.96, "r²SCAN": -3.64, "PBEsol": -3.99, "LDA": -4.32, "HSE06": -3.52}], "agreement": {"margin": 0.05, "all methods": {"on_each_member's_sign": {"agree": 3, "disagree": 0}, "on_each_pair's_order": {"agree": 2, "disagree": 1}}, "r²SCAN against r²SCAN+rVV10": {"on_each_member's_sign": {"agree": 3, "disagree": 0}, "on_each_pair's_order": {"agree": 2, "disagree": 1}, "mean_difference": 0.183, "mean_absolute_difference_as_percent_of_the_mean_size": 4.2, "mean_absolute_difference_in_changes_between_members_as_percent_of_their_mean_size": 23.0}, "PBEsol against r²SCAN+rVV10": {"on_each_member's_sign": {"agree": 3, "disagree": 0}, "on_each_pair's_order": {"agree": 3, "disagree": 0}, "mean_difference": -0.03, "mean_absolute_difference_as_percent_of_the_mean_size": 1.5, "mean_absolute_difference_in_changes_between_members_as_percent_of_their_mean_size": 12.7}, "LDA against r²SCAN+rVV10": {"on_each_member's_sign": {"agree": 3, "disagree": 0}, "on_each_pair's_order": {"agree": 3, "disagree": 0}, "mean_difference": -0.183, "mean_absolute_difference_as_percent_of_the_mean_size": 4.2, "mean_absolute_difference_in_changes_between_members_as_percent_of_their_mean_size": 27.0}, "HSE06 against r²SCAN+rVV10": {"on_each_member's_sign": {"agree": 3, "disagree": 0}, "on_each_pair's_order": {"agree": 2, "disagree": 1}, "mean_difference": 0.143, "mean_absolute_difference_as_percent_of_the_mean_size": 7.3, "mean_absolute_difference_in_changes_between_members_as_percent_of_their_mean_size": 55.6}}}, {"quantity": "the tetragonal phase's mean static permittivity", "methods_and_checks": ["DFT, for one domain at 0 K, from structures that the learned potential PET-MAD proposed. Each functional has its own relaxations. Against measurements, the static permittivity of stress-free cells in r²SCAN+rVV10 had errors of −31 to +145% (8 values) in HfO2 and its alloys and −11 to +27% (6 values) in ZrO2 and its alloys."], "members": [{"member": "F", "note": "In r²SCAN and HSE06 the tetragonal cell has distorted with the cell's own period, and only 47 to 73% of the Hf and Zr that could have eight bonds keep them. That can halve its permittivity.", "r²SCAN+rVV10": 45.0, "r²SCAN": 30.3, "PBEsol": 48.2, "LDA": 39.1, "HSE06": 43.8}, {"member": "Cl", "note": "In r²SCAN+rVV10, r²SCAN, PBEsol and HSE06 the tetragonal cell has distorted with the cell's own period, and only 60 to 77% of the Hf and Zr that could have eight bonds keep them. That can halve its permittivity. In r²SCAN+rVV10 the tetragonal cell would deform if it were wholly free, so its permittivity is only that of a held cell. The other methods weren't tested for that.", "PBEsol": 56.6, "LDA": 60.8, "HSE06": 53.1}, {"member": "H", "note": "In every method the tetragonal cell has distorted with the cell's own period, and only 40 to 77% of the Hf and Zr that could have eight bonds keep them. That can halve its permittivity. In r²SCAN+rVV10 the tetragonal cell would deform if it were wholly free, so its permittivity is only that of a held cell. The other methods weren't tested for that. The tetragonal phase's ions don't respond linearly to fields of ±1 MV/cm in r²SCAN+rVV10, so its linear values may hold only for much smaller ones.", "PBEsol": 27.8, "LDA": 39.7, "HSE06": 25.9}]}, {"quantity": "the monoclinic phase's mean static permittivity", "methods_and_checks": ["DFT, for one domain at 0 K, from structures that the learned potential PET-MAD proposed. Each functional has its own relaxations. Against measurements, the static permittivity of stress-free cells in r²SCAN+rVV10 had errors of −31 to +145% (8 values) in HfO2 and its alloys and −11 to +27% (6 values) in ZrO2 and its alloys."], "members": [{"member": "F", "r²SCAN+rVV10": 18.1, "r²SCAN": 18.5, "PBEsol": 19.0, "LDA": 18.0, "HSE06": 17.9}, {"member": "Cl", "r²SCAN+rVV10": 18.6, "r²SCAN": 18.9, "PBEsol": 19.4, "LDA": 18.4, "HSE06": 18.3}, {"member": "H", "r²SCAN+rVV10": 17.9, "r²SCAN": 18.3, "PBEsol": 18.9, "LDA": 18.0, "HSE06": 17.7}], "agreement": {"margin": 0.2, "all methods": {"on_each_member's_sign": {"agree": 3, "disagree": 0}, "on_each_pair's_order": {"agree": 2, "disagree": 0, "too_close_to_tell": 1}}, "r²SCAN against r²SCAN+rVV10": {"on_each_member's_sign": {"agree": 3, "disagree": 0}, "on_each_pair's_order": {"agree": 2, "disagree": 0, "too_close_to_tell": 1}, "mean_difference": 0.367, "mean_absolute_difference_as_percent_of_the_mean_size": 2.0, "mean_absolute_difference_in_changes_between_members_as_percent_of_their_mean_size": 14.3}, "PBEsol against r²SCAN+rVV10": {"on_each_member's_sign": {"agree": 3, "disagree": 0}, "on_each_pair's_order": {"agree": 2, "disagree": 0, "too_close_to_tell": 1}, "mean_difference": 0.9, "mean_absolute_difference_as_percent_of_the_mean_size": 4.9, "mean_absolute_difference_in_changes_between_members_as_percent_of_their_mean_size": 28.6}, "LDA against r²SCAN+rVV10": {"on_each_member's_sign": {"agree": 3, "disagree": 0}, "on_each_pair's_order": {"agree": 2, "disagree": 0, "too_close_to_tell": 1}, "mean_difference": -0.0667, "mean_absolute_difference_as_percent_of_the_mean_size": 0.7}, "HSE06 against r²SCAN+rVV10": {"on_each_member's_sign": {"agree": 3, "disagree": 0}, "on_each_pair's_order": {"agree": 2, "disagree": 0, "too_close_to_tell": 1}, "mean_difference": -0.233, "mean_absolute_difference_as_percent_of_the_mean_size": 1.3, "mean_absolute_difference_in_changes_between_members_as_percent_of_their_mean_size": 14.3}}}]}